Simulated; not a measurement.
{"formula": "Ba8Ag2Al", "space_group": "Cm", "property": "electric field gradients and quadrupole couplings", "method": {"name": "r²SCAN", "program": "dft", "known_error": "In our tests on 74 crystals, none a known magnet or with a U, 83 quadrupole couplings lay typically 10% from the measured ones, but small ones can be far off, and in four salts with nearly degenerate d orbitals Fe's Mössbauer splittings were mostly 1.6 to 3 times too large."}, "notes": ["The gradients are for atoms at rest. Vzz is the tensor's principal value of largest size. A coupling is the size of eQVzz/h, for the isotope's tabulated quadrupole moment Q (Stone, IAEA, INDC(NDS)-0833, 2021). A site's number counts its element's sites in the structure's order.", "The gradients are those of the magnetic state, whose order, uneven filling of the orbitals or slight distortion can give a site a gradient or an asymmetry that the structure's symmetry forbids. Where it makes a site's atoms differ, the largest is given. An NQR line leaves out the hyperfine field of that order, which would split it.", "The remaining notes are on the crystal's structure and ground state.", "r²SCAN can give a metal moments that are too large, or that the real one lacks, and can choose the wrong order."], "caution": "Some of these results are doubtful; see the notes after them.", "values": {"sites": {"Ba1": {"Vzz_1e21_V_per_m2": null}, "Ba2": {"Vzz_1e21_V_per_m2": 6.91, "asymmetry": 0.94, "isotope": "137Ba", "quadrupole_coupling_size_MHz": 39.4, "highest_NQR_line_MHz": 22.4}, "Ba3": {"Vzz_1e21_V_per_m2": -8.08, "asymmetry": 0.17, "isotope": "137Ba", "quadrupole_coupling_size_MHz": 46.1, "highest_NQR_line_MHz": 23.2}, "Ba4": {"Vzz_1e21_V_per_m2": -4.93, "asymmetry": 0.96, "isotope": "137Ba", "quadrupole_coupling_size_MHz": 28.1, "highest_NQR_line_MHz": 16.1}, "Ba5": {"Vzz_1e21_V_per_m2": 6.01, "asymmetry": 0.93, "isotope": "137Ba", "quadrupole_coupling_size_MHz": 34.3, "highest_NQR_line_MHz": 19.5}, "Ag": {"Vzz_1e21_V_per_m2": -6.52, "asymmetry": 0.59}, "Al": {"Vzz_1e21_V_per_m2": 1.82, "asymmetry": 0.02, "Vzz_axis": "at 48° to its shortest bond (to Ba)", "isotope": "27Al", "quadrupole_coupling_size_MHz": 6.44, "highest_NQR_line_MHz": 1.93}}}, "structure": {"cell": {"a": 10.134, "b": 14.842, "c": 7.73, "beta": 107.57}, "sites": [["Ba", "2a", 0, 0, 0], ["Ba", "2a", 0.2978, 0, 0.6074], ["Ba", "4b", 0.1339, 0.2947, 0.7797], ["Ba", "4b", 0.35, 0.3684, 0.3948], ["Ba", "4b", 0.4318, 0.1403, 0.1618], ["Ag", "4b", 0.1523, 0.1819, 0.3166], ["Al", "2a", 0.6503, 0, 0.0201]], "relaxed_in": "r²SCAN", "starting_structure": "a calculated one from the Alexandria database"}, "ground_state": {"method": "r²SCAN", "program": "dft", "energy_above_hull_meV_per_atom": 84, "magnetic_order": "ferromagnetic", "kind_of_order_is_decided_in_this_method": false}, "notes_on_the_results": {"notes": ["In 10²¹ V/m², Vzz comes out as +1.85 (asymmetry 0.28) at Ba1. That isn't given as a value, since it changes much with the k-points.", "At Al, a coarser mesh of k-points changes the gradient by 14%.", "By Löwdin's projections, Al's p orbital along the axis of Vzz holds 0.72 electrons, and the two across it 0.83 each on average. These counts move charge from anions to cations, so they compare only between sites with like neighbours, and to about 0.03 electron. In our tests an imbalance of under 0.2 electron followed the gradient poorly.", "At Ba2, Ba3, Ba4, Ba5 and Ag, a coarser mesh of k-points may change the gradient by up to a quarter, or by 0.04 × 10²¹ V/m² where it is small.", "Where the asymmetry is near 1, Vzz's sign and axis say little.", "The remaining notes are on the crystal's structure and ground state.", "The magnetic order is undecided, since no order with opposed spins was tried."]}, "run_times": {"this_property": ["r²SCAN single point with electric field gradients (11 atoms, 392 k-points, spin-polarised): 19 min on 32 vCPUs (Intel Xeon).", "r²SCAN single point with electric field gradients (11 atoms, 160 k-points, spin-polarised): 13 min on 16 vCPUs (AMD EPYC).", "r²SCAN single point (11 atoms, 160 k-points, spin-polarised): 41 min on 16 vCPUs (Intel Xeon).", "Together these used 25 vCPU-hours."]}}